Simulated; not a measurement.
{"formula": "SnVI4", "space_group": "C2/m", "property": "band gap", "method": {"name": "HSE06, without phonons or spin–orbit coupling, but for the values that name the coupling", "program": "dft", "known_error": "In our tests on 44 magnetic insulators of 3d metals, HSE06 missed the measured gap, mostly an edge of absorption, by 0.7 eV on average, and was usually too wide."}, "notes": ["Excitations within a partly filled d shell can absorb light far below this gap.", "That is with the moments along c, and is only an estimate, since a magnet's band edges may be other states in the two methods.", "Coordinates of k are in the reciprocal axes of the conventional cell.", "The remaining notes are on the crystal's structure and ground state.", "r²SCAN+U+rVV10 can choose the wrong magnetic order, or give one to a crystal that really has none."], "caution": "The crystal's structure or ground state is in some doubt; see the notes after the results.", "structure": {"cell": {"a": 15.56, "b": 4.249, "c": 7.601, "beta": 117.9}, "sites": [["Sn", "2a", 0, 0, 0], ["V", "2d", 0, 0.5, 0.5], ["I", "4i", 0.1205, 0, 0.7613], ["I", "4i", 0.3721, 0, 0.6789]], "relaxed_in": "r²SCAN+U+rVV10 (U = 1 eV on V)", "starting_structure": "a calculated one from the Open Quantum Materials Database"}, "values": {"band_gap_eV": 2.57, "gap_type": "direct", "valence_top_at": "zone-boundary point k = (1, 0, 0)", "conduction_bottom_at": "zone-boundary point k = (1, 0, 0)", "least_direct_gap_eV": 2.57, "band_gap_with_spin_orbit_eV": 2.51, "sizes_of_the_largest_moments_within_atomic_spheres_μB": {"V": 2.72}}, "ground_state": {"method": "r²SCAN+U+rVV10", "program": "dft", "energy_above_hull_meV_per_atom": 27, "band_gap_eV": 2.02, "band_gap_with_spin_orbit_eV": 1.96, "magnetic_order": "ferromagnetic", "kind_of_order_is_decided_in_this_method": false}, "notes_on_the_results": {"notes": ["Both edges belong to the majority spin.", "The conduction bands are as low at a point near k = (0.58, 0, 0.02), to within 0.01 eV.", "The gap with spin–orbit coupling is HSE06's, less the 0.06 eV that the coupling takes from the gap in r²SCAN+U+rVV10 on this structure.", "The remaining notes are on the crystal's structure and ground state.", "The magnetic order is undecided, since the lowest states are too close to rank with confidence.", "The gap depends on the order: in r²SCAN+U+rVV10 and on the same k-points, another state, with opposed spins and no net moment, has a gap that is 0.22 eV wider."]}, "run_times": {"this_property": ["HSE06 single point with band energies (6 atoms, 36 k-points, bands at 7 k-points, spin-polarised): 34 s on 16 vCPUs (Intel Xeon)."]}}